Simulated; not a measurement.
{"property": "core-level binding energies and their shifts (XPS)", "surface": "bare C54-TiSi₂(001)", "species": "RuO4 (ruthenium tetroxide), after a reaction on the surface. It is split into O3Ru (bonded to the surface's Si and Ti) and O (bonded to the surface's Si and Ti). Within the adsorbate 1 Ru–O bond opened. Within the slab 6 Si–Si and 4 Si–Ti bonds opened and 2 Si–Ti and 4 Si–Si bonds formed.", "structure_from": "r²SCAN+rVV10 in our DFT code relaxed it, after a search with a learned potential. That search was for the whole adsorbate and met this product on the way, so other products may lie lower, and the barrier to it wasn't calculated. In that functional it lies at -11.06 eV from the clean slab and the free adsorbate.", "series": ["Core levels of the products of the adsorption of RuO4 on bare silicides and aluminides, changing the compound"], "slab": "The slab was cut from the bulk crystal, with 4 atomic layers. The lowest 2 are held at the bulk's places. Here its cell has 32 Ti, 64 Si, Ru and 4 O in all, on 1.57 nm², which makes 0.64 of the added species per nm². This four-layer slab takes a slight (2×1) distortion, which is calculated and not a measured one. The clean face is metastable, as a rearranged form of a slab of 96 atoms lies about 1.1 eV lower in r²SCAN+rVV10.", "definition": "A binding energy is the energy that takes one electron out of that atom's core shell, with the other electrons relaxed and the nuclei held, as in the main line of an X-ray photoelectron spectrum (XPS). It counts from the Fermi level. For a shift from a gas, the clean face's work function is added. A shift is this line less the other, so that a positive one is a higher binding energy. Its initial-state part is the change in the depth of the shell's Kohn–Sham level without a hole, and its final-state part is the rest, which is negative where the hole is better screened. Satellites, multiplets and vibrations are left out.", "method": "Plane-wave PAW DFT in VASP 6.6.1, in r²SCAN, RPBE and PBEsol, all on that one structure, with a cutoff of 450 eV, real-space projectors, Gaussian smearing of 0.15 eV, a Γ-centred 3×3 mesh, and the Coulomb kernel cut off across the vacuum. The PAW files are Ti_sv, Si_GW, Ru and O. Each energy is the difference of two self-consistent total energies, with and without the hole (ΔSCF). The hole is spherical and has no spin, and the rest of the core is frozen. The runs have no spin. The electron goes to the Fermi level. Our own classical correction, for a charge and its mirror image with the calculated dipole, takes out the repulsion of the hole's periodic images. Charges are Bader's, from critic2, and count the hole's own. They're only a rough guide to a shift, since a hole makes its atom's basin swell, and the border between two atoms of one element moves easily. So a species' gain of Bader electrons overstates what the hole draws from the slab, most of all where its atom is bonded to the surface. A bond here is a distance within about 0.4 Å of the sum of two covalent radii.", "scale": "The calculation gives only differences, so each functional is made to match one measured line of each element, which no shift depends on: Ru 3d5/2 at 280 eV from the Fermi level in ruthenium (as given by the X-Ray Data Booklet); O 1s at 539.9 eV in H2O gas (as given by Ozaki et al., 2016); Ti 2p3/2 at 453.8 eV from the Fermi level in titanium (as given by the X-Ray Data Booklet); Si 2p3/2 at 107.1 eV in SiH4 gas (our estimate from the 107.3 eV that Ozaki et al., 2016 give for Si 2p, which we take for the doublet's centre).", "known_errors": "Our lab check was on faces of metals, clean and with atoms or small molecules. r²SCAN missed 19 measured shifts of the substrate's own top atoms by 0.07 eV on average, or 20% of their mean size (RPBE by 0.06 eV and PBEsol by 0.06 eV), and by 0.1 at most, and had the right sign in 15 of the 15 of 0.2 eV or more. It missed 34 binding energies by 0.20 eV on average, or 0.05% (RPBE by 0.26 eV and PBEsol by 0.27 eV), and by 0.7 at most. In a change of those from one species or surface to another it missed by 0.29 eV, or 23% of the changes' mean size. That met our own marks. It had no case like this one, with such a species on this sort of substrate, so these values' errors may be larger. A transition metal's own line in a compound is less sure: r²SCAN missed 6 measured shifts of Ti, Cr, Fe and Co between gases by 0.45 eV on average, or 18% (HSE06 by 0.30 eV). The scale of Ru and Ti is set in a metallic crystal, and carries over to other materials less well. On such scales r²SCAN's binding energies of gases were off from measurements by -0.1 to +0.1 eV for Sn, -1.2 to -0.3 eV for Ti, -1.1 to -0.3 eV for Cr, +0.3 to +0.4 eV for Fe and +0.2 to +0.9 eV for Co (at most 0.3%), and no other element was tested. A distance between such a line and another element's has that error too, and shifts between like compounds should be surer. On the molecules by which we chose the PAW files, r²SCAN's shifts differed on average from those of all-electron PySCF, whose whole core relaxes, by 0.34 eV for Ru (5%; 3 molecules; 0.07 eV in the final-state part alone), 0.03 eV for O (2%; 8 molecules; 0.05 eV in the final-state part alone), 0.09 eV for Ti (3%; 3 molecules; 0.10 eV in the final-state part alone) and 0.18 eV for Si (7%; 6 molecules; 0.11 eV in the final-state part alone). In tests on Al, Cu or Ru, a line moved by 0.02 eV on average and 0.07 at most with the holes twice as far apart, at the same coverage (6 holes, in PBEsol); by 0.01 eV on average and 0.02 at most with a finer k-mesh (6 holes, in PBEsol); by 0.04 eV on average and 0.14 at most with a cutoff of 600 eV and exact projectors (6 holes, in r²SCAN). At the top of a tall species the holes' distance moved one by 0.11 eV. No thicker slab of a metal was tested. No shift of a surface species from a free molecule was checked against measurements, and such a one also has the error of the face's vacuum level. The lines are for this coverage, and include the field of the species in the other cells. In three PBEsol tests outside metals, a quarter of the coverage moved a line by 0.14 to 0.37 eV, or 14 to 27% of the species' change to the vacuum level. A line also depends on its structure: bonds 0.02 Å shorter moved one molecule's Hf 4f by 0.22 eV.", "not_calculated": "The lines of 3 further sorts of atom in or beside the species.", "substrate": {"about": "Its own lines are of a hole in a supercell of 108 atoms of the bulk crystal, at the slab's calculated lattice. The scales' crystals have lattices of their own, so even a pure metal's line can differ a little from the one that sets its scale.", "binding_energy_eV": {"Ti 2p3/2": {"r²SCAN": 453.35, "RPBE": 453.39, "PBEsol": 453.36}, "Si 2p3/2": {"r²SCAN": 98.97, "RPBE": 99.08, "PBEsol": 99.16}}, "clean_face's_work_function_eV": {"r²SCAN": 3.76, "RPBE": 3.66, "PBEsol": 3.84}, "work_function_with_the_species_in_r²SCAN_eV": 4.39}, "lines": [{"line": "Ru 3d5/2", "atom": "Ru1", "which_is": "Ru in O4Ru, bonded to 4 O, and to Si and 2 Ti of the surface", "atoms_like_it_with_itself": 1, "bond_lengths_ang": {"O": [2.01, 2.09, 2.11, 2.16], "surface Si": [2.36], "surface Ti": [2.52, 3.43]}, "height_over_the_clean_face's_outermost_heavy_atom_ang": 1.0, "binding_energy_eV": {"r²SCAN": 279.71, "RPBE": 279.67, "PBEsol": 279.66}, "shifts": [{"from": "free RuO4's Ru bonded to 4 O", "eV": {"r²SCAN": -12.18, "RPBE": -11.55, "PBEsol": -11.34}, "initial-state_part_in_r²SCAN_eV": -7.97, "final-state_part_in_r²SCAN_eV": -4.21}], "in_r²SCAN": {"bader_charge_without_and_with_the_hole_e": [0.51, 0.32], "species'_gain_of_bader_electrons_with_the_hole": 1.01, "correction_for_the_hole's_images_already_included_eV": 0.0}}, {"line": "O 1s", "atom": "O2", "which_is": "O in O4Ru, bonded to Ru, and to Si and Ti of the surface", "atoms_like_it_with_itself": 4, "bond_lengths_ang": {"Ru": [2.01], "surface Si": [1.69], "surface Ti": [2.07]}, "height_over_the_clean_face's_outermost_heavy_atom_ang": 1.2, "binding_energy_eV": {"r²SCAN": 530.46, "RPBE": 530.49, "PBEsol": 530.7}, "shifts": [{"from": "free RuO4's O bonded to Ru", "eV": {"r²SCAN": -5.1, "RPBE": -5.01, "PBEsol": -4.87}, "initial-state_part_in_r²SCAN_eV": -2.56, "final-state_part_in_r²SCAN_eV": -2.54}], "in_r²SCAN": {"bader_charge_without_and_with_the_hole_e": [-1.35, -0.88], "species'_gain_of_bader_electrons_with_the_hole": 0.6, "range_of_the_like_atoms'_initial-state_shifts_from_this_one_eV": [-0.01, 0.2], "correction_for_the_hole's_images_already_included_eV": 0.0}}, {"line": "Ti 2p3/2", "atom": "Ti3", "which_is": "surface Ti bonded to 4 Si, and to 2 O and Ru of the species", "atoms_like_it_with_itself": 1, "bond_lengths_ang": {"Si": [2.55, 2.56, 2.72, 2.83], "species O": [1.93, 2.07], "species Ru": [2.52]}, "height_over_the_clean_face's_outermost_heavy_atom_ang": 0.0, "binding_energy_eV": {"r²SCAN": 454.3, "RPBE": 454.29, "PBEsol": 454.27}, "shifts": [{"from": "the substrate's own line", "eV": {"r²SCAN": 0.95, "RPBE": 0.9, "PBEsol": 0.91}, "initial-state_part_in_r²SCAN_eV": 1.24, "final-state_part_in_r²SCAN_eV": -0.29}], "in_r²SCAN": {"bader_charge_without_and_with_the_hole_e": [1.51, 1.1], "correction_for_the_hole's_images_already_included_eV": 0.0}}, {"line": "Si 2p3/2", "atom": "Si4", "which_is": "surface Si bonded to Ti, and to 2 O of the species", "atoms_like_it_with_itself": 1, "bond_lengths_ang": {"Ti": [2.49], "species O": [1.68, 1.71]}, "height_over_the_clean_face's_outermost_heavy_atom_ang": 0.7, "binding_energy_eV": {"r²SCAN": 100.27, "RPBE": 100.28, "PBEsol": 100.37}, "shifts": [{"from": "the substrate's own line", "eV": {"r²SCAN": 1.29, "RPBE": 1.21, "PBEsol": 1.22}, "initial-state_part_in_r²SCAN_eV": 0.93, "final-state_part_in_r²SCAN_eV": 0.36}], "in_r²SCAN": {"bader_charge_without_and_with_the_hole_e": [1.21, 0.96], "correction_for_the_hole's_images_already_included_eV": 0.0}}, {"line": "Si 2p3/2", "atom": "Si5", "which_is": "surface Si bonded to 3 Si and 3 Ti, and to O and Ru of the species", "atoms_like_it_with_itself": 1, "bond_lengths_ang": {"Si": [2.35, 2.4, 2.51], "Ti": [2.53, 2.87, 3.06], "species O": [1.73], "species Ru": [2.36]}, "height_over_the_clean_face's_outermost_heavy_atom_ang": -0.3, "binding_energy_eV": {"r²SCAN": 99.96, "RPBE": 99.99, "PBEsol": 100.05}, "shifts": [{"from": "the substrate's own line", "eV": {"r²SCAN": 0.99, "RPBE": 0.91, "PBEsol": 0.9}, "initial-state_part_in_r²SCAN_eV": 0.71, "final-state_part_in_r²SCAN_eV": 0.28}], "in_r²SCAN": {"bader_charge_without_and_with_the_hole_e": [0.52, -0.42], "correction_for_the_hole's_images_already_included_eV": 0.0}}, {"line": "Ti 2p3/2", "atom": "Ti6", "which_is": "surface Ti bonded to 10 Si, and to Ru of the species", "atoms_like_it_with_itself": 1, "bond_lengths_ang": {"Si": "2.62 to 3.06", "species Ru": [3.43]}, "height_over_the_clean_face's_outermost_heavy_atom_ang": -2.1, "binding_energy_eV": {"r²SCAN": 453.69, "RPBE": 453.71, "PBEsol": 453.69}, "shifts": [{"from": "the substrate's own line", "eV": {"r²SCAN": 0.34, "RPBE": 0.32, "PBEsol": 0.33}, "initial-state_part_in_r²SCAN_eV": 0.49, "final-state_part_in_r²SCAN_eV": -0.15}], "in_r²SCAN": {"bader_charge_without_and_with_the_hole_e": [1.25, 0.84], "correction_for_the_hole's_images_already_included_eV": 0.0}}], "agreement_of_the_functionals": {"shifts_whose_sign_they_agree_on": 6, "shifts_whose_sign_they_disagree_on": 0, "their_mean_span": "0.22 eV, or 6% of the shifts' mean size"}, "clean_face's_top_atoms'_binding_energies_in_r²SCAN_eV": ["Si bonded to 2 Si and 4 Ti, 0.1 Å deep: 99.04", "Ti bonded to 8 Si, 0.1 Å deep: 453.74", "Ti bonded to 10 Si, 2.2 Å deep: 453.35", "Ti bonded to 10 Si, 2.1 Å deep: 453.68", "Si bonded to 2 Si and 5 Ti, 2.2 Å deep: 99.11"], "structure": {"about": "In Å, with z along the outward normal. The atoms with lines are numbered, and the rest of the species and the slab's nearest atoms follow.", "cell_ang": [[12.547, 0.0, 0.0], [-1.763, 12.492, 0.0], [0.0, 0.0, 18.0]], "atoms": ["Ru1 0.00 0.00 0.00", "O2 0.84 -1.82 0.14", "Ti3 2.15 -0.76 -1.06", "Si4 1.55 2.34 -0.27", "Si5 -1.99 0.07 -1.28", "Ti6 -0.07 -1.45 -3.11", "O 1.95 0.75 0.12", "O -1.84 -1.03 0.05", "O -0.03 2.13 0.34", "Si 0.45 -2.97 -1.04", "Ti -1.28 2.49 -1.04", "Ti -2.40 -2.55 -1.00", "Si -2.80 -1.03 -3.19", "Si -3.62 1.38 -0.11", "Ti 3.08 4.15 -1.03", "Si -0.83 1.16 -3.22", "Si 2.64 -2.02 -3.22", "Si 1.69 0.62 -3.17", "Si 0.88 -0.45 -5.36", "Si -0.98 -2.52 -5.36", "Si 3.05 -3.33 -1.15", "Si -1.80 -3.59 -3.24", "Si 0.82 -4.07 -3.26", "Si 0.41 4.73 -1.14", "Si 4.90 -1.41 -1.17", "Ti -3.61 1.61 -3.07", "Ti 0.82 3.24 -3.16", "Ti 4.44 0.08 -3.17", "Ti -1.84 0.07 -5.36", "Ti 1.74 -3.05 -5.36", "Si 4.80 2.29 -1.37", "Si 3.41 2.75 -3.23", "Si -5.13 -1.91 -1.00"]}, "run_times": ["the ground state of a slab in VASP, in PBEsol and then RPBE and then r²SCAN (101 atoms): 2,525 s on 16 vCPUs (AMD EPYC).", "a core hole of a slab in VASP, in PBEsol and then RPBE and then r²SCAN, 6 runs (101 atoms): 2,068 to 4,057 s each on 16 vCPUs (AMD EPYC, Intel Xeon)."]}